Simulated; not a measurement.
{"formula": "Ca4SnSe5", "space_group": "C2/m", "property": "infrared spectrum", "method": {"name": "r²SCAN+rVV10, from the harmonic vibrations at Γ and the Born charges, with the response to a field in r²SCAN", "program": "dft", "known_error": "In our tests of r²SCAN on 200 measured infrared and Raman lines of 41 crystals, half of the frequencies were within 1.6% and nine in ten within 7%, soft ones worst, but no intensity was compared with a measurement."}, "notes": ["By symmetry, the optical modes are 8Ag + 4Bg, seen in Raman spectra alone; and 5Au + 10Bu, seen in infrared spectra alone.", "Only a few kinds of bond are examined in naming a mode's motion, so it may also stretch others.", "The lines are at their harmonic, transverse frequencies. Stability away from Γ wasn't calculated. Intensities are areas, averaged over directions and for a mole of the formula as it's written. A relative one has the largest as 100, and is null where symmetry forbids the line. Brackets give the direction of the field that is absorbed. Only the main shares of the kinetic energy are given.", "The values leave out spin–orbit coupling.", "The remaining notes are on the crystal's structure and ground state.", "The gap in r²SCAN+rVV10 is typically 20 to 30% too narrow, by our tests."], "caution": "Some of these results are doubtful; see the notes after them.", "structure": {"cell": {"a": 13.953, "b": 4.191, "c": 10.306, "beta": 119.58}, "sites": [["Ca", "4i", 0.202, 0, 0.798], ["Ca", "4i", 0.4024, 0, 0.6022], ["Sn", "2a", 0, 0, 0], ["Se", "2c", 0, 0, 0.5], ["Se", "4i", 0.2011, 0, 0.3041], ["Se", "4i", 0.3966, 0, 0.1022]], "relaxed_in": "r²SCAN+rVV10", "starting_structure": "a calculated one from the Alexandria database"}, "values": {"infrared_active_lines": 15, "strongest_line_cm-1": 183, "its_intensity_km_per_mol": 812, "total_intensity_km_per_mol": 3384, "highest_polar_longitudinal_frequency_cm-1": 256, "lines": [{"frequency_cm-1": 57, "symmetry": "Au (∥ b)", "relative_intensity": 21, "raman_active": false, "kinetic_energy": "Sn 82%"}, {"frequency_cm-1": 74, "symmetry": "Bu (⊥ b)", "relative_intensity": 22, "raman_active": false, "kinetic_energy": "Sn 52%, Se 37%"}, {"frequency_cm-1": 86, "symmetry": "Au (∥ b)", "relative_intensity": 11, "raman_active": false, "kinetic_energy": "Se 84%, Ca 16%"}, {"frequency_cm-1": 86, "symmetry": "Bg", "relative_intensity": null, "raman_active": true, "kinetic_energy": "Se 72%, Ca 28%"}, {"frequency_cm-1": 91, "symmetry": "Bu (⊥ b)", "relative_intensity": 11, "raman_active": false, "kinetic_energy": "Sn 62%, Se 27%"}, {"frequency_cm-1": 100, "symmetry": "Ag", "relative_intensity": null, "raman_active": true, "kinetic_energy": "Se 73%, Ca 27%"}, {"frequency_cm-1": 104, "symmetry": "Bu (⊥ b)", "relative_intensity": 11, "raman_active": false, "kinetic_energy": "Se 89%"}, {"frequency_cm-1": 112, "symmetry": "Ag", "relative_intensity": null, "raman_active": true, "kinetic_energy": "Se 75%, Ca 25%"}, {"frequency_cm-1": 113, "symmetry": "Bu (⊥ b)", "relative_intensity": 21, "raman_active": false, "kinetic_energy": "Se 71%, Sn 26%"}, {"frequency_cm-1": 118, "symmetry": "Au (∥ b)", "relative_intensity": 0, "raman_active": false, "kinetic_energy": "Se 94%"}, {"frequency_cm-1": 122, "symmetry": "Bg", "relative_intensity": null, "raman_active": true, "kinetic_energy": "Se 90%"}, {"frequency_cm-1": 142, "symmetry": "Ag", "relative_intensity": null, "raman_active": true, "kinetic_energy": "Se 95%"}, {"frequency_cm-1": 146, "symmetry": "Bu (⊥ b)", "relative_intensity": 5, "raman_active": false, "kinetic_energy": "Se 87%"}, {"frequency_cm-1": 147, "symmetry": "Ag", "relative_intensity": null, "raman_active": true, "kinetic_energy": "Se 95%"}, {"frequency_cm-1": 151, "symmetry": "Bu (⊥ b)", "relative_intensity": 11, "raman_active": false, "kinetic_energy": "Se 94%"}, {"frequency_cm-1": 160, "symmetry": "Bg", "relative_intensity": null, "raman_active": true, "kinetic_energy": "Ca 90%", "motion": "stretches Ca–Se"}, {"frequency_cm-1": 171, "symmetry": "Au (∥ b)", "relative_intensity": 7, "raman_active": false, "kinetic_energy": "Ca 82%, Se 18%", "motion": "stretches Ca–Se"}, {"frequency_cm-1": 172, "symmetry": "Ag", "relative_intensity": null, "raman_active": true, "kinetic_energy": "Ca 80%, Se 20%", "motion": "stretches Ca–Se"}, {"frequency_cm-1": 181, "symmetry": "Bu (⊥ b)", "relative_intensity": 70, "raman_active": false, "kinetic_energy": "Ca 73%, Se 27%", "motion": "stretches Ca–Se"}, {"frequency_cm-1": 182, "symmetry": "Bu (⊥ b)", "relative_intensity": 92, "raman_active": false, "kinetic_energy": "Ca 67%, Se 33%", "motion": "stretches Ca–Se"}, {"frequency_cm-1": 182, "symmetry": "Bg", "relative_intensity": null, "raman_active": true, "kinetic_energy": "Ca 72%, Se 28%", "motion": "stretches Ca–Se"}, {"frequency_cm-1": 183, "symmetry": "Au (∥ b)", "relative_intensity": 100, "raman_active": false, "kinetic_energy": "Ca 68%, Se 32%", "motion": "stretches Ca–Se"}, {"frequency_cm-1": 183, "symmetry": "Ag", "relative_intensity": null, "raman_active": true, "kinetic_energy": "Ca 71%, Se 29%", "motion": "stretches Ca–Se"}, {"frequency_cm-1": 201, "symmetry": "Bu (⊥ b)", "relative_intensity": 29, "raman_active": false, "kinetic_energy": "Ca 82%", "motion": "stretches Ca–Se"}, {"frequency_cm-1": 214, "symmetry": "Bu (⊥ b)", "relative_intensity": 5, "raman_active": false, "kinetic_energy": "Ca 86%", "motion": "stretches Ca–Se"}, {"frequency_cm-1": 224, "symmetry": "Ag", "relative_intensity": null, "raman_active": true, "kinetic_energy": "Ca 88%", "motion": "stretches Ca–Se"}, {"frequency_cm-1": 228, "symmetry": "Ag", "relative_intensity": null, "raman_active": true, "kinetic_energy": "Ca 99%", "motion": "stretches Ca–Se"}]}, "ground_state": {"method": "r²SCAN+rVV10", "program": "dft", "energy_above_hull_meV_per_atom": 30, "magnetic_order": "none"}, "notes_on_the_results": {"notes": ["The second strongest line, at 182 cm⁻¹, is 92% as strong as the strongest, so a small error could make them change places.", "The Born charges, as means over directions and each element's atoms, are 2.38 for Ca, 3.80 for Sn and −2.66 for Se. A line's dipole needn't follow from the mean Born charges, since their principal values run from −3.33 to −2.07 for Se."]}, "run_times": {"this_property": ["r²SCAN+rVV10 finite-difference Γ-point phonons with their ground state (10 atoms, 81 k-points): 2.8 min on 16 vCPUs (Intel Xeon).", "r²SCAN DFPT permittivity and Born charges with their ground state (10 atoms, 81 k-points, further k-points of its own for the field's response): 52 s on 16 vCPUs (Intel Xeon).", "Together these used 59 vCPU-minutes."]}}